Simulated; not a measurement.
{"formula": "SeS", "space_group": "Fddd", "property": "large polarons", "method": {"name": "r²SCAN+rVV10, by Fröhlich's model and Feynman's solution of it, from the band masses, the Born charges and the vibrations at Γ, with the response to a field in r²SCAN", "program": "dft", "known_error": "In our tests on six simple semiconductors and halides, the electrons' coupling lay within 20% of the value that follows from measurements in five (listed by Devreese, arXiv:cond-mat/0004497) and was half of it in CuCl (whose measured phonon we took from memory), and holes, edges of d or f bands and compounds of Pb, Bi or Po weren't tested."}, "notes": ["Spin–orbit coupling is left out. Where an edge is made of the levels of Se, other than s levels, it can change that carrier's mass severalfold, and the other values change with the mass.", "Masses are in electron masses, at the polar phonons' energy from each band edge, and α is the Fröhlich coupling. The model leaves out short-range forces, which can trap a carrier whatever its α.", "Here k is in the reciprocal vectors of the cell that is given.", "The remaining notes are on the crystal's structure and ground state.", "The gap in r²SCAN+rVV10 is typically 20 to 30% too narrow, by our tests."], "caution": "Some of these results are doubtful; see the notes after them.", "values": {"electron_frohlich_coupling": null, "electron_polaron_binding_meV": null, "electron_polaron_mass_m_e": null, "hole_frohlich_coupling": null, "hole_polaron_binding_meV": null, "hole_polaron_mass_m_e": null, "mean_longitudinal_polar_phonon_meV": null}, "structure": {"origin_choice": 2, "cell": {"a": 5.032, "b": 11.801, "c": 19.114}, "sites": [["Se", "16g", 0.125, 0.125, 0.3066], ["S", "16f", 0.125, 0.2699, 0.125]], "relaxed_in": "r²SCAN+rVV10", "starting_structure": "a calculated one from the Alexandria database"}, "ground_state": {"method": "r²SCAN+rVV10", "program": "dft", "energy_above_hull_meV_per_atom": 134, "magnetic_order": "none"}, "notes_on_the_results": {"notes": ["A vibration at Γ is imaginary, at 53i cm⁻¹, so the crystal would distort. That vibration's kinetic energy is 60% S and 40% Se.", "ε∞ is 4.23. What follows is for the undistorted crystal, and leaves out any vibration that stays imaginary with the long wave's own field. By the others, 1/ε∞ − 1/ε₀, as a mean over directions, is 0.00236. The longitudinal polar modes that screen most lie between 3 and 43 meV. One mean stands for them only roughly. Of all this, only ε∞ counts as a value.", "Electrons, at a point near k = (0, 0.48, 0): the conductivity mass is 0.78, and α uses ⟨√m⟩² = 0.79. Summed over the polar modes, α is 0.06, and with a mean phonon of 19 meV the length √(ħ/2mω) is 16.0 Å. The polaron is bound by 1.1 meV, and its mass is 0.79. Another valley at a point near the zone-boundary point k = (0, 1, 1), 0.10 eV further from the gap, is left out. None of these numbers for the electrons counts as a value, since the crystal would distort.", "Holes, at Γ: the conductivity mass is 0.97, and α uses ⟨√m⟩² = 0.98. Summed over the polar modes, α is 0.07, and with a mean phonon of 19 meV the length √(ħ/2mω) is 14.2 Å. The polaron is bound by 1.3 meV, and its mass is 0.98. None of these numbers for the holes counts as a value, since the crystal would distort.", "With so narrow a calculated gap, ε∞ and a light band's mass can be far off, and the polarons' values with them.", "The remaining notes are on the crystal's structure and ground state.", "Another structure of this formula, one built by analogy with a form of TeSe, in space group P1, lies 92 meV per atom below the crystal."]}, "run_times": {"this_property": ["r²SCAN+rVV10 finite-difference Γ-point phonons with their ground state (8 atoms, 80 k-points): 34 s on 16 vCPUs (Intel Xeon).", "r²SCAN DFPT permittivity and Born charges with their ground state (8 atoms, 80 k-points, further k-points of its own for the field's response): 18 s on 16 vCPUs (Intel Xeon).", "r²SCAN+rVV10 single point with band energies (8 atoms, 48 k-points, bands at 98 k-points): 10 s on 16 vCPUs (Intel Xeon).", "r²SCAN+rVV10 single point with band energies, 3 runs (8 atoms, 48 k-points): from 10 s (bands at 4 k-points) to 22 s (bands at 56 k-points) on 4 vCPUs (Intel Xeon), summing to 45 s.", "Together these used 20 vCPU-minutes."]}}